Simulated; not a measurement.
{"formula": "NbFe2Ir", "space_group": "P4/mmm", "property": "magnetocrystalline anisotropy and orbital moments", "method": {"name": "r²SCAN with spin–orbit coupling, in the projected form, by second variation, summed by tetrahedra, without the spins' canting", "program": "dft", "known_error": "On 20 ferromagnetic metals in our tests, given their measured structures and orders, it had the measured easy direction for 16 and the anisotropy constant within a factor of two for 10, but another order can reverse its sign. r²SCAN has no unique form for spins that can tilt. On 60 random magnets with small cells, in the DFT code but with smearing, older PAW data and coarser k-meshes, the spin–orbit part in its multicollinear form, which we trust less, differed from the projected form's by a median of 21%, and had the other sign for 6."}, "notes": ["In the calculated order, spins are opposed in all of the Fe–Fe pairs at 2.74 Å and in none at 3.66 Å. The real crystal's pattern can be another.", "With so heavy an element, second variation can be a third off a self-consistent result.", "The anisotropy is for 0 K, and includes the dipolar energy. We haven't tested the orbital moments against measurements.", "The remaining notes are on the crystal's structure and ground state.", "r²SCAN puts the magnetic metals Cr, Fe and Co too low in energy beside many of their compounds, so one that has been made can seem unstable, most of all where that element is among its competing phases.", "r²SCAN can give a metal moments that are too large, or that the real one lacks, and can choose the wrong order."], "structure": {"cell": {"a": 3.871, "c": 3.663}, "sites": [["Nb", "1a", 0, 0, 0], ["Fe", "2e", 0, 0.5, 0.5], ["Ir", "1c", 0.5, 0.5, 0]], "relaxed_in": "r²SCAN", "starting_structure": "a calculated one from the Alexandria database"}, "values": {"anisotropy_constant_MJ_per_m3": -10.9, "anisotropy_energy_meV_per_magnetic_atom": -1.9, "easy_plane_at_right_angles_to": "c", "direction_is_clear_of_the_k_point_error": true, "orbital_moments_μB": {"spins along c": {"Fe": 0.054}, "spins along a": {"Fe": 0.082}}}, "ground_state": {"method": "r²SCAN", "program": "dft", "energy_above_hull_meV_per_atom": 121, "magnetic_order": "antiferromagnetic"}, "notes_on_the_results": {"notes": ["Spin–orbit coupling is added to the collinear state by second variation. In r²SCAN the spin moments within atomic spheres are Fe ±2.47 μB.", "The spins lie in the plane at right angles to c. Along c they cost 1.87 meV per magnetic atom more, so K = −10.94 MJ/m³, to within about 0.25 from the k-points and how they are summed.", "In meV per magnetic atom, the energy along a less that along c is made of −1.86 from spin–orbit coupling in second variation with smearing, −0.05 from removing the smearing and +0.04 from the dipolar fields between the atoms (without a sample's shape). Half the change in each element's spin–orbit energy is Nb −0.18, Fe −0.49, Ir −1.25. That splits what two elements cause together equally between them, and would add up to the first part if second order were exact.", "Orbital moments are means over a site's atoms, projected on orthogonalised (Löwdin) atomic orbitals, in second variation, and positive where parallel to the atom's spin.", "The dipolar part is summed over the spin density of the run without spin–orbit coupling. It leaves out each atom's field on itself, taking an atom to be all the points that lie nearest to it.", "In its projected form, r²SCAN sees the spin density only along the direction that is being tested, so a tilt of the spins away from that direction has no exchange field. Symmetry lets the spins cant when they lie along some of these directions. The projected form leaves out the energy of that canting, which can exceed the whole anisotropy, and reverse its sign.", "The finest k-mesh has 5,488 points. The directions' energies are summed on it by tetrahedra, which have no smearing but converge more slowly with the k-mesh. The density, the spin and orbital moments and the elements' shares have a Gaussian smearing of 0.1 eV. The PAW data and the cutoff, of 627 eV, are the defaults of the DFT code."]}, "run_times": {"this_property": ["r²SCAN single point (4 atoms, 686 k-points, spin-polarised): 19 s on 4 vCPUs (Intel Xeon).", "NumPy and SciPy, dipolar sum over the spin density: 2 s on 4 vCPUs (Intel Xeon).", "r²SCAN single point with force-theorem magnetic anisotropy, continued from the converged state (4 atoms, 686 k-points, 5,488-point k-mesh for the non-self-consistent bands, spin-polarised): 2.7 min on 4 vCPUs (Intel Xeon).", "Together these used 12 vCPU-minutes."]}}